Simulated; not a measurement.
{"formula": "Sc3SbTe2", "space_group": "Immm", "property": "band gap", "method": {"name": "HSE06, without phonons or spin–orbit coupling", "program": "dft", "known_error": "In our tests HSE06 closed several narrow gaps, of up to 0.3 eV, and an optical one of 0.75 eV. A zero can also be false where the real crystal has a lower symmetry."}, "notes": ["The calculation keeps the crystal's symmetry, so it could miss a gap that needs orbitals or charges to order, or atoms to pair."], "values": {"band_gap_eV": 0.0, "band_gap_with_spin_orbit_eV": null}, "structure": {"cell": {"a": 4.147, "b": 5.846, "c": 12.47}, "sites": [["Sc", "2a", 0, 0, 0], ["Sc", "4i", 0, 0, 0.3416], ["Sb", "2d", 0.5, 0, 0.5], ["Te", "4j", 0.5, 0, 0.1692]], "relaxed_in": "r²SCAN+rVV10", "starting_structure": "a calculated one from the Alexandria database"}, "ground_state": {"method": "r²SCAN+rVV10", "program": "dft", "energy_above_hull_meV_per_atom": 42, "band_gap_eV": 0.0, "band_gap_with_spin_orbit_eV": 0.0, "magnetic_order": "none"}, "notes_on_the_results": {"notes": ["HSE06 with spin–orbit coupling wasn't run, since so plain a metal would have no gap with it either."]}, "run_times": {"this_property": ["HSE06 single point with band energies (6 atoms, 135 k-points, bands at 6 k-points): 1.9 min on 16 vCPUs (AMD EPYC)."]}}